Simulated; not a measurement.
{"formula": "MnCr2HfS6", "space_group": "R3", "property": "electric field gradients and quadrupole couplings", "method": {"name": "r²SCAN", "program": "dft", "known_error": "In our tests on 74 crystals, none a known magnet or with a U, 83 quadrupole couplings lay typically 10% from the measured ones, but small ones can be far off, and in four salts with nearly degenerate d orbitals Fe's Mössbauer splittings were mostly 1.6 to 3 times too large."}, "notes": ["The gradients are for atoms at rest. Vzz is the tensor's principal value of largest size. A coupling is the size of eQVzz/h, for the isotope's tabulated quadrupole moment Q (Stone, IAEA, INDC(NDS)-0833, 2021). A site's number counts its element's sites in the structure's order.", "Spin–orbit coupling is left out, which can move the gradients at and beside Hf. In our tests it moved some heavy elements' by next to nothing, and Bi's in Bi₂Se₃ by over half.", "The gradients are those of the magnetic state, whose order, uneven filling of the orbitals or slight distortion can give a site a gradient or an asymmetry that the structure's symmetry forbids. Where it makes a site's atoms differ, the largest is given. An NQR line leaves out the hyperfine field of that order, which would split it.", "The remaining notes are on the crystal's structure and ground state.", "r²SCAN can choose the wrong magnetic order, or give one to a crystal that really has none."], "caution": "Some of these results are doubtful; see the notes after them.", "values": {"sites": {"Mn": {"Vzz_1e21_V_per_m2": 0.62, "asymmetry": 0.0, "Vzz_axis": "along c", "isotope": "55Mn", "quadrupole_coupling_size_MHz": 4.91, "highest_NQR_line_MHz": 1.47}, "Cr1": {"Vzz_1e21_V_per_m2": -0.53, "asymmetry": 0.0, "isotope": "53Cr", "quadrupole_coupling_size_MHz": 1.91, "highest_NQR_line_MHz": 0.957}, "Cr2": {"Vzz_1e21_V_per_m2": -0.39, "asymmetry": 0.0, "isotope": "53Cr", "quadrupole_coupling_size_MHz": 1.41, "highest_NQR_line_MHz": 0.703}, "Hf": {"Vzz_1e21_V_per_m2": 1.63, "asymmetry": 0.0, "isotope": "177Hf", "quadrupole_coupling_size_MHz": 133, "highest_NQR_line_MHz": 28.4}, "S1": {"Vzz_1e21_V_per_m2": 5.91, "asymmetry": 0.86, "isotope": "33S", "quadrupole_coupling_size_MHz": 9.92, "highest_NQR_line_MHz": 5.53}, "S2": {"Vzz_1e21_V_per_m2": 5.73, "asymmetry": 0.42, "isotope": "33S", "quadrupole_coupling_size_MHz": 9.61, "highest_NQR_line_MHz": 4.94}}}, "structure": {"cell": {"a": 6.177, "c": 16.871}, "sites": [["Mn", "3a", 0, 0, 0], ["Cr", "3a", 0, 0, 0.1916], ["Cr", "3a", 0, 0, 0.6919], ["Hf", "3a", 0, 0, 0.5035], ["S", "9b", 0.0302, 0.6866, 0.2678], ["S", "9b", 0.0301, 0.3469, 0.7668]], "relaxed_in": "r²SCAN", "starting_structure": "a calculated one from the Alexandria database"}, "ground_state": {"method": "r²SCAN", "program": "dft", "energy_above_hull_meV_per_atom": 101, "magnetic_order": "ferrimagnetic"}, "notes_on_the_results": {"notes": ["By Löwdin's projections, Mn's d orbitals hold 5.35 electrons, and dxy + dx²−y² − (dxz + dyz)/2 − dz² is −0.01, with z along the axis of Vzz. These counts move charge from anions to cations, so they compare only between sites with like neighbours, and to about 0.03 electron. A positive imbalance makes Vzz more positive, but uneven p orbitals, which aren't counted, often outweigh it.", "Where the asymmetry is near 1, Vzz's sign and axis say little.", "The remaining notes are on the crystal's structure and ground state.", "Without a U, the gap in r²SCAN of a compound with moments on an open d shell can be several times too narrow."]}, "run_times": {"this_property": ["r²SCAN single point with electric field gradients (10 atoms, 6×6×6 k-mesh, spin-polarised): 70 s on 4 vCPUs (AMD EPYC).", "r²SCAN single point (10 atoms, 6×6×6 k-mesh, spin-polarised): 84 s on 4 vCPUs (AMD EPYC).", "Together these used 10 vCPU-minutes."]}}